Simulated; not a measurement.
{"formula": "AgNiCo2F8", "space_group": "Cmmm", "property": "refractive index and optical absorption", "method": {"name": "r²SCAN+U by independent particles, moved to HSE06's gap, without excitons, local fields, phonons or spin–orbit coupling", "program": "dft", "known_error": "Our tests don't cover a spectrum that fails its checks."}, "notes": ["HSE06 can hold up moments and open a false gap in a compound that is really a metal, as many with one d electron or a mixed valence are.", "The remaining notes are on the crystal's structure and ground state.", "r²SCAN+U can choose the wrong magnetic order, or give one to a crystal that really has none."], "caution": "Some of these results are doubtful; see the notes after them.", "structure": {"cell": {"a": 6.673, "b": 6.644, "c": 6.595}, "sites": [["Ag", "2a", 0, 0, 0], ["Ni", "2d", 0, 0, 0.5], ["Co", "4l", 0, 0.5, 0.2599], ["F", "4i", 0, 0.3156, 0], ["F", "4j", 0, 0.3023, 0.5], ["F", "8o", 0.2044, 0, 0.2767]], "relaxed_in": "r²SCAN+U (U = 2.4 eV on Ni and 2.3 eV on Co)", "starting_structure": "a calculated one from the Alexandria database"}, "values": {"refractive_index_at_589_nm": null, "onset_of_direct_absorption_at_1_per_μm_eV": null}, "ground_state": {"method": "r²SCAN+U", "program": "dft", "energy_above_hull_meV_per_atom": 28, "magnetic_order": "antiferromagnetic", "kind_of_order_is_decided_in_this_method": false}, "notes_on_the_results": {"notes": ["The unshifted direct gap is under 0.15 eV. The dipoles grow as one over that gap, and a shift doesn't shrink them, so the absorption near the edge can be far too high. So none of the figures in these notes is given as a value.", "Optical spectrum by independent particles, in the DFT code with r²SCAN+U, without excitons, local fields, phonons or spin–orbit coupling. Every transition is moved up by 0.91 eV, which makes the least direct gap 1.05 eV, as in HSE06. The band gap in HSE06 is 1.03 eV, and without phonons nothing is absorbed between the two.", "The transition across r²SCAN+U's least direct gap is forbidden or nearly so: its Kane energy 2|p|²/m is under 0.01 eV. No transition at that point up to 3.0 eV higher has a mean Kane energy of 1 eV.", "Averaged over polarisations, absorption reaches 1 per μm (10⁴ cm⁻¹) at 1.19 eV, which is 0.17 eV above the band gap of 1.03 eV, and 10 per μm at 1.32 eV. At 589 nm (2.10 eV) it is 6.9 per μm.", "Some polarisation reaches 1 per μm at 1.18 eV, and at 1.39 eV all of them do, a spread of 0.20 eV. By axis, it is first reached at 1.19 eV along a, 1.39 eV along b and 1.20 eV along c.", "Up to 8 eV, the mean ε₂, smoothed by 0.1 eV, has peaks of 3.8 at 1.5 eV, 1.0 at 2.6 eV, 1.1 at 3.2 eV and 0.87 at 5.3 eV.", "With the ions held, the mean permittivity is 3.73 in the static limit, for a long-wave index of 1.93 and a birefringence of 0.301. At 589 nm the mean refractive index is 1.61 (0.98 along a, 2.18 along b and 1.43 along c), with a birefringence of 1.205. That photon's energy lies above the direct gap, so the index there is the real part of a complex one, and can change fast with the wavelength. The mean index rises by 0.2820 from 656 to 486 nm, for an Abbe number of 2.1, which doesn't count, since the crystal absorbs at or near those wavelengths.", "Sunlight (AM1.5G) offers 46.9 mA/cm² above the band gap of 1.03 eV, of which a film 500 nm thick on a mirror, with no reflection at its front, absorbs 41.0. With only the radiative loss of a perfect absorber with that gap, the film's efficiency would be 27.6%.", "The shift exceeds the gap that it corrects, so the strength of the absorption near the edge is uncertain. In a magnet one shift for all transitions is crude, and those within an ion's own shell, which colour many such crystals, are missing.", "The remaining notes are on the crystal's structure and ground state.", "The magnetic order is undecided, since the lowest states are too close to rank with confidence.", "The crystal has moments on Ag, which has no U, and in our tests on such compounds so narrow a gap in r²SCAN+U was typically a seventh of HSE06's."]}, "run_times": {"this_property": ["HSE06 single point with band energies (24 atoms, 36 k-points, bands at 6 k-points, spin-polarised): 57 s on 16 vCPUs (AMD EPYC).", "r²SCAN+U single point with independent-particle optics (24 atoms, 320 k-points, 80-point k-mesh for the optics, 223 bands, k·p interpolation between the k-points, spin-polarised): 1.8 min on 16 vCPUs (AMD EPYC).", "r²SCAN+U single point with independent-particle optics (24 atoms, 320 k-points, 1 k-point for the optics, 58 empty bands, spin-polarised): 65 s on 16 vCPUs (AMD EPYC).", "Together these used 62 vCPU-minutes."]}}